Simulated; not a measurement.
{"formula": "Al3BN4", "space_group": "Cm", "property": "lattice thermal conductivity", "of": {"temperature_K": 300}, "method": {"name": "harmonic phonons by finite displacements in r²SCAN", "program": "Our DFT code for the forces and phonopy 4.13 for the interpolation, with our own scripts for the force constants and sums", "known_error": "In our tests of r²SCAN, 11 of 136 crystals with a measured structure had an imaginary mode, and in 7 crystals whose lowest mode was at 20i to 73i cm⁻¹, VASP's lay within 9 cm⁻¹ of it."}, "notes": ["Wavevectors q are in the reciprocal axes of the conventional cell.", "The remaining notes are on the crystal's structure and ground state.", "The gap in r²SCAN is typically 20 to 30% too narrow, by our tests."], "caution": "Some of these results are doubtful; see the notes after them.", "values": {"conductivity_W_per_m_K": null}, "structure": {"cell": {"a": 10.835, "b": 2.993, "c": 5.17, "beta": 117.64}, "sites": [["Al", "2a", 0, 0, 0], ["Al", "2a", 0.2391, 0, 0.5791], ["Al", "2a", 0.4838, 0, 0.4781], ["B", "2a", 0.7332, 0, 0.0493], ["N", "2a", 0.0495, 0, 0.3857], ["N", "2a", 0.2869, 0, 0.2625], ["N", "2a", 0.5668, 0, 0.8904], ["N", "2a", 0.7998, 0, 0.8281]], "relaxed_in": "r²SCAN", "starting_structure": "an ordered model of a disordered alloy, made by putting other elements into a structure from the Materials Project or the Crystallography Open Database and relaxing it with the learned potential PET-OMat"}, "ground_state": {"method": "r²SCAN", "program": "our DFT code", "energy_above_hull_meV_per_atom": 259, "magnetic_order": "none"}, "notes_on_the_results": {"notes": ["No conductivity was calculated, since the Boltzmann equation needs every phonon to be real.", "There are imaginary modes at 6 of the 14 wavevectors that were calculated. The lowest calculated mode is 200i cm⁻¹ at q = (0, 0, 1/2). It has 45% of its kinetic energy on N, 40% on B and 15% on Al, and moves the atoms mostly along b. B moves furthest. So the crystal would distort at 0 K, unless zero-point motion prevents it. Heat can make such a structure stable, which harmonic phonons can't show."]}, "run_times": {"this_property": ["Our DFT code, r²SCAN single point, 131 runs: from 5 s (8 atoms, 128 k-points) to 12 s (16 atoms, 64 k-points) on 4 vCPUs (AMD EPYC), summing to 18 min.", "Our DFT code, r²SCAN single point, 152 runs (32 atoms, 32 k-points): 4 to 9 s each on 16 vCPUs (AMD EPYC), summing to 15 min.", "Our DFT code, r²SCAN DFPT permittivity and Born charges with their ground state (8 atoms, 135 k-points, 135-point k-mesh for the density and further k-points of its own for the field's response): 7 s on 16 vCPUs (AMD EPYC).", "phonopy, phonon spectrum and thermal properties from given force constants (8 atoms): 4 s on 4 vCPUs (Intel Xeon).", "phonopy, phonon density of states from given force constants (8 atoms): 2 s on 4 vCPUs (Intel Xeon).", "Together these used 5.4 vCPU-hours."]}}